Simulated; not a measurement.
{"formula": "Ca4CrN4", "space_group": "Pnma", "property": "spin–orbit splittings at the band edges", "method": {"name": "r²SCAN with spin–orbit coupling", "program": "dft", "known_error": "In our tests on 11 semiconductors with no atom heavier than tellurium, r²SCAN's split-off energies were typically 5% under the measured ones (in Carrier and Wei, arXiv:cond-mat/0403409), while its gaps are usually too narrow, and its spin splittings have had only one test against measurement (Sakano et al., arXiv:1205.3005)."}, "notes": ["The bands, and so the gap, were made self-consistent with spin–orbit coupling, with no atom moved.", "The crystal has an inversion, which with time reversal keeps every level twofold, so no band's spins are split.", "The remaining notes are on the crystal's structure and ground state.", "The gap in r²SCAN is typically 20 to 30% too narrow, by our tests."], "structure": {"cell": {"a": 11.094, "b": 4.902, "c": 10.912}, "sites": [["Ca", "4c", 0.0582, 0.25, 0.1122], ["Ca", "4c", 0.2266, 0.25, 0.4758], ["Ca", "4c", 0.3716, 0.25, 0.159], ["Ca", "4c", 0.4076, 0.25, 0.815], ["Cr", "4c", 0.1321, 0.25, 0.8516], ["N", "4c", 0.076, 0.25, 0.33], ["N", "4c", 0.1664, 0.25, 0.6986], ["N", "4c", 0.2375, 0.25, 0.9701], ["N", "4c", 0.4861, 0.25, 0.6059]], "relaxed_in": "r²SCAN", "starting_structure": "a calculated one from the Materials Project"}, "values": {"r²SCAN_gap_without_the_coupling_eV": 1.43, "r²SCAN_gap_with_the_coupling_eV": 1.43, "valence_top_at": "Γ", "conduction_bottom_at": "Γ", "valence_spin_splitting_meV": 0, "valence_spin_splitting_coefficient_α_eV_Å": 0, "conduction_spin_splitting_meV": 0, "conduction_spin_splitting_coefficient_α_eV_Å": 0}, "ground_state": {"method": "r²SCAN", "program": "dft", "energy_above_hull_meV_per_atom": 48, "magnetic_order": "none"}, "notes_on_the_results": {"notes": ["Without the coupling, neither edge is a threefold level that lies clear of the other bands, so no split-off energy is given."]}, "run_times": {"this_property": ["r²SCAN+SOC single point with band energies (36 atoms, 16 k-points, with a search for the band edges over many further k-points): 49 s on 16 vCPUs (AMD EPYC)."]}}